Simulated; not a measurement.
{"formula": "PbO", "space_group": "P4/nmm", "property": "Seebeck coefficient against doping and temperature", "of": {"carriers": "electrons"}, "method": {"name": "Boltzmann equation at a constant relaxation time, on HSE06's bands with spin–orbit coupling, as our own script fitted them to its levels and r²SCAN's", "program": "The DFT code and BoltzTraP2 26.3.1", "known_error": "In our only tests with gaps over 1 eV in r²SCAN, on three oxides and TiCoSb, whose gaps reach 2.2 eV, it fell short of all 14 measured coefficients, typically by a third."}, "notes": ["BoltzTraP2 interpolated the bands from 144 k-points that symmetry leaves distinct, and misses further points near the edges by about 1 meV.", "Each mass is that of one parabolic band with as many electrons and the same conductivity or Seebeck coefficient.", "The values without an axis are for grains of all orientations side by side.", "While one sign of carrier conducts, the coefficient depends on how the relaxation time changes with energy, and not on its length. The second set of values has scattering in proportion to the density of states, which in doped crystals missed measurements by more, nearly always falling short, and sometimes had the wrong sign.", "The highest power factor is sought among the dopings of 10¹⁷ to 10²¹ per cm³ that give the coefficient the carriers' own sign, and leave the Fermi level within 0.5 eV of the gap.", "Doping only moves the Fermi level in the static crystal's bands, which is crude at 10²¹ per cm³. Phonon drag and polarons are left out, and whether the crystal can be so doped or so heated isn't calculated.", "The remaining notes are on the crystal's structure and ground state.", "The gap in r²SCAN+rVV10 is typically 20 to 30% too narrow, by our tests."], "caution": "Some of these results are doubtful; see the notes after them.", "values": {"net_doping_per_cm3": [1e+18, 1e+19, 1e+20, 1e+21], "seebeck_coefficient_microvolt_per_K": {"300 K": [-419, -227, -75, null], "600 K": [-508, -312, -134, null], "900 K": [-561, -364, -178, null]}, "seebeck_coefficient_with_scattering_by_density_of_states_microvolt_per_K": {"300 K": [-374, -185, -49, null], "600 K": [-460, -265, -96, null], "900 K": [-511, -314, -133, null]}, "seebeck_coefficient_by_axis_microvolt_per_K": {"a": {"300 K": [-422, -229, -75, null], "600 K": [-509, -313, -134, null], "900 K": [-561, -364, -178, null]}, "c": {"300 K": [-412, -222, -75, null], "600 K": [-506, -310, -134, null], "900 K": [-560, -364, -178, null]}}, "conductivity_over_relaxation_time_1e18_per_ohm_m_s": {"300 K": [0.076, 0.76, 7.6, null], "600 K": [0.076, 0.76, 7.5, null], "900 K": [0.074, 0.74, 7.3, null]}, "conductivity_over_relaxation_time_by_axis_1e18_per_ohm_m_s": {"a": {"300 K": [0.08, 0.81, 8.2, null], "600 K": [0.081, 0.81, 8.0, null], "900 K": [0.08, 0.8, 7.8, null]}, "c": {"300 K": [0.068, 0.67, 6.5, null], "600 K": [0.065, 0.65, 6.4, null], "900 K": [0.064, 0.64, 6.2, null]}}, "undoped_seebeck_coefficient_microvolt_per_K": {"900 K": -628}, "undoped_seebeck_coefficient_with_scattering_by_density_of_states_microvolt_per_K": {"900 K": -982}, "undoped_seebeck_coefficient_by_axis_microvolt_per_K": {"a": {"900 K": -773}, "c": {"900 K": -342}}, "undoped_conductivity_over_relaxation_time_1e18_per_ohm_m_s": {"900 K": 0.00011}, "undoped_conductivity_over_relaxation_time_by_axis_1e18_per_ohm_m_s": {"a": {"900 K": 0.00011}, "c": {"900 K": 0.00011}}, "undoped_carriers_of_each_sign_per_cm3": {"900 K": 1200000000000000.0}, "fermi_level_above_the_conduction_band_bottom_eV": {"300 K": [-0.06, 0.01, 0.13, null], "600 K": [-0.18, -0.05, 0.12, null], "900 K": [-0.31, -0.13, 0.09, null]}, "conductivity_mass_in_electron_masses": {"300 K": [0.37, 0.37, 0.37, null], "600 K": [0.37, 0.37, 0.38, null], "900 K": [0.38, 0.38, 0.39, null]}, "seebeck_mass_in_electron_masses": {"300 K": [0.56, 0.56, 0.56, null], "600 K": [0.56, 0.56, 0.56, null], "900 K": [0.56, 0.56, 0.57, null]}, "highest_power_factor_over_relaxation_time_1e10_W_per_m_K2_s": {"300 K": 4.8, "600 K": 13, "900 K": 24}, "doping_at_that_power_factor_per_cm3": {"300 K": 4e+19, "600 K": 1e+20, "900 K": 2e+20}, "seebeck_coefficient_at_that_power_factor_microvolt_per_K": {"300 K": -130, "600 K": -132, "900 K": -133}, "gap_of_these_bands_eV": 1.83}, "structure": {"origin_choice": 2, "cell": {"a": 3.978, "c": 5.012}, "sites": [["Pb", "2c", 0.25, 0.25, 0.2363], ["O", "2a", 0.75, 0.25, 0]], "relaxed_in": "r²SCAN+rVV10", "starting_structure": "a measured one from the Crystallography Open Database"}, "ground_state": {"method": "r²SCAN+rVV10", "program": "dft", "energy_above_hull_meV_per_atom": 0, "magnetic_order": "none"}, "notes_on_the_results": {"notes": ["The bands are r²SCAN's, corrected by a fit to HSE06's own levels at 63 k-points. Near the edges the fit misses a point that is left out of it by about 1 meV, on average.", "The bands have a gap of 1.83 eV, against a gap of 1.48 eV in r²SCAN with spin–orbit coupling.", "Within 0.3 eV of their bottom, the conduction bands have minima at M (one valley, shared by 2 bands). Valleys with a barrier of under 15 meV between them count as one.", "The undoped values hang on the gap, and the coefficient above all on the assumption that electrons and holes have the same relaxation time. At 900 K they hold only for a perfect crystal, since a real one's defects can outnumber so few carriers. At 900 K the coefficient can be tens of μV/K off, since the sums count no state over 18 kT from the Fermi level. At 300 and 600 K the gap is too wide for the sums to give them.", "A null Seebeck coefficient at one doping is where the Fermi level would lie over 0.5 eV beyond the gap, which wasn't calculated."]}, "run_times": {"this_property": ["r²SCAN single point, 2 runs (4 atoms): 2 s (108 k-points) and 2 s (490 k-points) on 4 vCPUs.", "r²SCAN single point with band energies, 2 runs (4 atoms, 108 k-points): 2 s (bands at 13 k-points) and 3 s (bands at 89 k-points) on 4 vCPUs.", "r²SCAN+SOC single point with band energies, 5 runs (4 atoms, 108 k-points): from 6 s (bands at 15 k-points) to 20 s (bands at 102 k-points) on 4 vCPUs, summing to 59 s.", "Gaussian-process model of a hybrid's correction to the bands, 3 runs: 1 s each on 4 vCPUs (AMD EPYC), summing to 3 s.", "HSE06+SOC single point with band energies, 2 runs (4 atoms, 64 k-points, light settings): 96 s (bands at 20 k-points) and 3.0 min (bands at 28 k-points) on 16 vCPUs (AMD EPYC).", "BoltzTraP2, band interpolation and Boltzmann transport (4 atoms, 3 bands, 144 irreducible k-points): 12 s on 4 vCPUs (AMD EPYC).", "BoltzTraP2, band interpolation and search for valleys (4 atoms, 3 bands, 144 irreducible k-points): 12 s on 4 vCPUs (AMD EPYC).", "Together these used 80 vCPU-minutes."]}}